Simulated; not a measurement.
{"material": "amorphous SiO₂/largely crystalline HfO₂ with an oxide layer of Sn, at 10.9×10¹⁴ cations/cm²", "family": "thinner and thicker dipole layers between amorphous silica and largely crystalline hafnia", "design": {"dopant": "Sn", "codopant": null, "share": 50, "cations": 12}, "added_cations_1e14_per_cm2": {"Sn": 10.88}, "method": "Learned potentials made this structure. NEP89 quenched the two films, and PET-MAD relaxed them, and then, with every mass set to 25 u, melted the middle of the stack at 5000 K, held it at 3200 K for 4.5 ps, cooled it to 1400 K in 9 ps and then to 100 K, and relaxed it. r²SCAN at 500 eV (PAW, Γ point, dipole correction) then relaxed it for up to 12 steps, towards 0.12 eV/Å. Atoms tagged 0 stayed where the potentials put them, and those tagged 2 moved as one body. The undoped stacks' and crystalline oxides' values were calculated beforehand in the DFT code, with the same PAW files. A threshold shift is the vacuum step of a blank, which is the same stack with a layer of HfO₂, less this stack's. The blank's layer has as many cations as this one. What HSE06 adds to the blank is taken from a blank with eight. No cell was tested for whether bonds still join the silica to the hafnia.", "check_against_measurements": "At this dose the method failed its check. With La, Al and Y, mean shifts from the blank were 0.37 V off, where predicting no shift gives 0.29, though the three came out in the measured order. From the stack with no layer, which wasn't the check's zero, they were 0.20 V off. The measured values were interpolated or scaled from other doses, and the other elements and quantities are unchecked at this one. No measured shift was compared for Sn.", "limits": "There is no silicon channel, gate metal or fixed charge, and the layer was put at the interface by hand. The potentials have no explicit long-range electrostatics. PET-MAD's energies favour large dipoles more than r²SCAN's do, so it probably exaggerates differences between layers. The slab's free faces can set its gap. The melt's height is fixed by an assumed volume for each oxide, which the added thickness mostly repeats.", "note": "This is one small glass. Its step scatters from glass to glass by 0.6 to 1.2 V, depending on the layer, so only the mean of many is a prediction. A state's shares are as the DFT code divides it among the atoms, and another division would give other shares.", "zero_of_the_shifts": "The blank only adds HfO₂ to HfO₂, which should shift nothing, yet its vacuum step lies 0.41 ± 0.05 V from that of the stack with no layer, for an unknown cause. So the zero of these shifts is unsure by about that much, and those from the blank were mostly more negative than the measured ones.", "threshold_shift_of_all_cells_V": {"mean": 0.073, "standard_error": 0.07, "cells": 122, "mean_from_the_stack_with_no_layer": 0.473}, "r2SCAN": {"vacuum_step_hafnia_less_silica_eV": -1.392, "slab_gap_eV": 2.792, "highest_filled_state_shares": {"O": 0.95, "Si": 0.0, "Hf": 0.02, "Sn": 0.02}, "lowest_empty_state_shares": {"O": 0.6, "Si": 0.02, "Hf": 0.02, "Sn": 0.35}, "threshold_shift_V": -0.364, "largest_force_left_eV_per_angstrom": 1.172, "dopants": {"Sn": {"effective_coordination_number": 4.99, "oxygen_bond_angstrom": 2.025, "share_of_its_oxygens_on_Si": 0.3, "share_of_its_oxygens_on_Hf": 0.53}}, "Si_O_Si_bridges": 42, "oxygens_on_one_Si": 12, "O_O_bonds": 0}, "structure_from_the_learned_potentials": {"cell_angstrom": [10.5, 10.5, 31.0], "elements": "O O O O O O O O O Si O O Si Si O Si Si Si O O O O O O O Si O O O O O Si O O O O O O O O O O Si Si Si O Si O O O Si O O O Si Si O O Si Si Si O Si O Si Si O O Si O Si Si O Hf O O Hf Hf Hf O O Hf Hf O O O O Hf O O O O Hf Hf Hf Hf Hf O O O O Hf Hf O O O Hf O Hf O O O Hf Hf O O Hf O O Hf O Hf O O O Hf Hf O O O O O O Hf O O O O O O O O O O O Sn Sn O Sn O Sn Sn Sn O O O Sn Sn O O Sn O O O O Sn O Sn O O O O O O O O Sn O O O", "tags": "011011101101010001010010001001110010000111001101111111010001000001001111211122121221111211221111112221122222122211212222221212211111221222121111111111111111111111111111111111111111", "positions_angstrom": [[2.528, 2.356, 7.987], [2.501, 7.598, 11.226], [9.261, 0.645, 10.581], [9.384, 2.866, 5.714], [2.658, 2.198, 12.854], [10.43, 4.272, 12.481], [10.223, 8.798, 13.334], [5.701, 1.542, 8.372], [4.22, 2.156, 10.653], [2.346, 8.474, 9.864], [9.777, 0.232, 5.984], [9.65, 6.537, 12.2], [1.121, 2.605, 8.761], [0.515, 4.979, 13.854], [4.651, 5.591, 5.444], [5.046, 5.304, 8.599], [5.757, 1.38, 6.759], [9.983, 9.816, 9.961], [10.267, 6.33, 7.8], [8.628, 1.957, 12.709], [6.161, 8.542, 8.102], [0.676, 4.146, 8.604], [5.247, 8.83, 13.326], [8.3, 8.687, 6.432], [2.06, 7.514, 8.585], [2.782, 2.344, 6.368], [0.682, 1.201, 14.277], [6.246, 7.569, 5.659], [6.214, 5.723, 7.567], [9.334, 8.612, 10.804], [1.135, 9.595, 10.001], [9.225, 5.078, 11.696], [2.756, 3.814, 5.68], [6.211, 10.37, 6.285], [6.94, 2.064, 10.578], [10.495, 1.789, 7.92], [9.468, 9.701, 8.438], [2.093, 6.323, 6.275], [4.251, 1.66, 6.146], [3.824, 9.087, 9.475], [1.563, 2.353, 10.329], [6.013, 8.535, 10.771], [6.706, 8.83, 6.605], [8.045, 3.649, 6.301], [4.278, 9.01, 14.658], [2.94, 4.406, 11.38], [3.29, 5.213, 6.263], [7.671, 8.086, 12.769], [1.411, 3.826, 14.52], [4.827, 6.637, 9.506], [1.902, 2.277, 14.318], [5.553, 4.023, 9.437], [7.034, 10.498, 12.117], [7.8, 4.638, 12.293], [1.117, 7.121, 7.314], [7.975, 1.17, 11.472], [1.428, 1.684, 5.72], [7.371, 4.934, 5.472], [9.78, 4.975, 8.566], [2.84, 2.77, 11.316], [6.162, 5.963, 5.961], [6.855, 2.518, 6.324], [9.676, 9.382, 6.868], [8.59, 4.231, 7.741], [10.389, 1.69, 6.288], [5.222, 8.233, 9.408], [3.717, 4.89, 7.793], [0.492, 8.458, 6.622], [6.452, 9.008, 12.245], [9.248, 5.092, 10.083], [5.576, 2.424, 9.763], [9.227, 8.057, 12.312], [3.514, 9.068, 25.556], [10.482, 4.104, 20.311], [10.246, 9.413, 16.028], [7.036, 0.258, 21.84], [1.765, 2.667, 25.125], [1.766, 7.916, 25.123], [3.473, 4.369, 19.994], [7.017, 6.627, 25.492], [3.536, 2.782, 21.302], [3.514, 5.252, 24.025], [5.266, 7.915, 25.124], [1.609, 7.183, 16.164], [8.895, 5.476, 20.0], [0.105, 2.731, 21.746], [6.917, 5.512, 21.727], [0.019, 0.002, 24.025], [0.973, 7.751, 19.503], [7.42, 4.416, 17.975], [0.013, 3.818, 25.549], [5.264, 9.382, 23.736], [1.801, 1.544, 21.362], [5.225, 6.891, 21.338], [5.33, 1.671, 21.393], [8.384, 8.535, 16.62], [8.77, 1.555, 21.422], [7.278, 7.531, 15.453], [0.016, 6.628, 25.492], [3.517, 1.378, 25.498], [1.766, 4.131, 23.734], [4.407, 7.245, 17.952], [10.444, 9.415, 20.298], [8.768, 9.386, 23.732], [1.768, 1.405, 23.544], [8.769, 6.657, 23.538], [8.765, 2.665, 25.118], [0.016, 9.069, 25.549], [7.075, 9.43, 20.025], [7.013, 3.816, 25.545], [5.262, 1.403, 23.538], [7.017, 1.376, 25.489], [8.739, 6.908, 21.439], [1.666, 6.844, 21.428], [5.265, 6.654, 23.54], [0.303, 4.511, 17.714], [5.264, 2.666, 25.119], [8.765, 4.134, 23.73], [8.771, 1.406, 23.536], [0.015, 5.251, 24.023], [1.768, 6.653, 23.54], [7.016, 10.5, 24.023], [8.807, 8.224, 19.913], [3.516, 3.819, 25.551], [9.887, 5.477, 14.882], [7.015, 5.251, 24.023], [3.516, 0.001, 24.029], [10.47, 5.495, 21.936], [5.3, 0.307, 19.906], [5.344, 8.197, 19.688], [3.562, 5.534, 21.845], [3.548, 0.295, 21.865], [1.768, 9.38, 23.732], [8.767, 7.918, 25.12], [6.959, 8.032, 21.598], [3.515, 6.626, 25.495], [0.016, 1.377, 25.495], [5.263, 4.132, 23.729], [3.344, 8.031, 21.282], [7.016, 9.067, 25.549], [1.535, 2.79, 19.586], [3.374, 8.896, 18.183], [1.756, 10.49, 19.993], [0.204, 1.538, 17.377], [0.031, 0.246, 21.894], [8.907, 4.817, 16.542], [5.504, 3.728, 17.561], [4.766, 5.891, 13.362], [3.112, 6.103, 12.331], [5.128, 5.522, 16.742], [6.237, 1.011, 15.505], [7.766, 3.359, 13.807], [7.29, 4.201, 20.127], [1.651, 5.282, 20.137], [4.998, 5.763, 19.613], [7.049, 2.766, 21.641], [1.709, 2.799, 17.465], [0.928, 6.561, 17.878], [0.031, 8.073, 21.824], [8.906, 2.882, 15.51], [0.992, 8.319, 14.743], [5.529, 3.294, 19.652], [3.511, 3.493, 18.07], [8.004, 0.062, 15.646], [7.204, 9.144, 18.005], [9.842, 0.981, 15.698], [2.869, 6.111, 18.227], [3.632, 9.609, 20.011], [8.863, 2.913, 19.875], [1.528, 6.264, 13.55], [4.692, 10.377, 15.372], [2.748, 8.979, 14.15], [4.578, 7.776, 15.728], [2.663, 2.136, 15.768], [7.223, 4.799, 15.177], [9.387, 6.772, 17.272], [5.829, 6.275, 14.992], [8.834, 0.186, 19.931], [6.104, 2.351, 14.114], [6.009, 1.914, 17.185]]}, "structure_after_r2SCAN": {"cell_angstrom": [10.5, 10.5, 31.0], "elements": "O O O O O O O O O Si O O Si Si O Si Si Si O O O O O O O Si O O O O O Si O O O O O O O O O O Si Si Si O Si O O O Si O O O Si Si O O Si Si Si O Si O Si Si O O Si O Si Si O Hf O O Hf Hf Hf O O Hf Hf O O O O Hf O O O O Hf Hf Hf Hf Hf O O O O Hf Hf O O O Hf O Hf O O O Hf Hf O O Hf O O Hf O Hf O O O Hf Hf O O O O O O Hf O O O O O O O O O O O Sn Sn O Sn O Sn Sn Sn O O O Sn Sn O O Sn O O O O Sn O Sn O O O O O O O O Sn O O O", "tags": "011011101101010001010010001001110010000111001101111111010001000001001111211122121221111211221111112221122222122211212222221212211111221222121111111111111111111111111111111111111111", "positions_angstrom": [[2.528, 2.356, 7.987], [2.405, 7.624, 11.203], [9.377, 0.77, 10.548], [9.384, 2.866, 5.714], [2.618, 2.309, 12.742], [10.4, 4.314, 12.338], [9.956, 9.029, 13.319], [5.701, 1.542, 8.372], [4.266, 2.078, 10.619], [2.317, 8.498, 9.843], [9.777, 0.232, 5.984], [9.667, 6.653, 12.162], [1.121, 2.605, 8.761], [0.567, 4.933, 13.71], [4.651, 5.591, 5.444], [5.046, 5.304, 8.599], [5.757, 1.38, 6.759], [9.977, 9.865, 9.952], [10.267, 6.33, 7.8], [8.575, 2.101, 12.694], [6.161, 8.542, 8.102], [0.676, 4.146, 8.604], [5.13, 9.17, 12.931], [8.3, 8.687, 6.432], [2.06, 7.514, 8.585], [2.782, 2.344, 6.368], [0.706, 0.948, 14.15], [6.246, 7.569, 5.659], [6.214, 5.723, 7.567], [9.23, 8.726, 10.806], [1.117, 9.62, 9.989], [9.226, 5.2, 11.625], [2.756, 3.814, 5.68], [6.211, 10.37, 6.285], [6.994, 2.136, 10.532], [10.495, 1.789, 7.92], [9.468, 9.701, 8.438], [2.093, 6.323, 6.275], [4.251, 1.66, 6.146], [3.811, 9.096, 9.491], [1.555, 2.281, 10.302], [6.146, 8.57, 10.604], [6.706, 8.83, 6.605], [8.045, 3.649, 6.301], [4.124, 9.46, 14.177], [3.04, 4.357, 11.037], [3.29, 5.213, 6.263], [7.534, 8.073, 12.751], [0.994, 3.54, 14.592], [4.786, 6.639, 9.509], [1.884, 2.144, 14.174], [5.554, 4.028, 9.434], [7.203, 10.53, 11.971], [7.754, 4.74, 12.045], [1.117, 7.121, 7.314], [8.068, 1.276, 11.411], [1.428, 1.684, 5.72], [7.371, 4.934, 5.472], [9.78, 4.975, 8.566], [2.875, 2.75, 11.174], [6.162, 5.963, 5.961], [6.855, 2.518, 6.324], [9.676, 9.382, 6.868], [8.59, 4.231, 7.741], [10.389, 1.69, 6.288], [5.2, 8.238, 9.366], [3.717, 4.89, 7.793], [0.492, 8.458, 6.622], [6.48, 9.122, 12.056], [9.249, 5.244, 10.029], [5.608, 2.432, 9.74], [9.121, 8.141, 12.306], [3.226, 9.801, 24.728], [10.212, 4.791, 19.547], [10.07, 9.954, 16.091], [6.724, 0.995, 21.002], [1.477, 3.4, 24.298], [1.478, 8.649, 24.295], [3.24, 5.085, 19.236], [6.729, 7.36, 24.664], [3.24, 3.508, 20.598], [3.226, 5.985, 23.197], [4.978, 8.648, 24.296], [1.472, 7.817, 15.529], [8.603, 6.174, 19.232], [-0.195, 3.441, 20.992], [6.645, 6.259, 20.956], [-0.269, 0.735, 23.197], [0.733, 8.403, 18.713], [7.104, 5.059, 17.345], [-0.275, 4.551, 24.721], [4.976, 10.115, 22.908], [1.528, 2.221, 20.589], [4.98, 7.622, 20.554], [5.011, 2.423, 20.604], [8.221, 9.04, 16.505], [8.51, 2.272, 20.615], [6.948, 7.987, 15.517], [-0.272, 7.361, 24.664], [3.229, 2.111, 24.67], [1.478, 4.864, 22.906], [4.191, 7.779, 17.213], [10.188, 10.158, 19.333], [8.48, 10.119, 22.904], [1.48, 2.138, 22.716], [8.481, 7.39, 22.71], [8.477, 3.398, 24.29], [-0.272, 9.802, 24.722], [6.718, 10.256, 19.261], [6.725, 4.549, 24.717], [4.974, 2.136, 22.71], [6.729, 2.109, 24.661], [8.475, 7.654, 20.581], [1.368, 7.571, 20.614], [4.977, 7.387, 22.712], [0.087, 5.004, 17.237], [4.976, 3.399, 24.291], [8.477, 4.868, 22.903], [8.483, 2.139, 22.708], [-0.273, 5.984, 23.196], [1.48, 7.386, 22.712], [6.728, 11.233, 23.195], [8.451, 8.924, 18.72], [3.228, 4.552, 24.723], [10.006, 5.711, 14.626], [6.727, 5.984, 23.195], [3.228, 0.734, 23.201], [10.171, 6.266, 21.124], [4.944, 1.002, 19.128], [5.112, 8.888, 18.883], [3.325, 6.273, 21.03], [3.249, 0.994, 21.05], [1.48, 10.113, 22.904], [8.479, 8.651, 24.292], [6.765, 8.788, 20.748], [3.227, 7.36, 24.667], [-0.272, 2.11, 24.667], [4.975, 4.866, 22.901], [3.082, 8.735, 20.462], [6.728, 9.8, 24.721], [1.308, 3.439, 18.925], [3.122, 9.422, 17.376], [1.51, 11.16, 19.14], [-0.014, 2.043, 16.979], [-0.231, 0.942, 21.01], [8.745, 5.283, 16.101], [5.273, 4.169, 16.873], [4.992, 6.17, 12.781], [3.206, 6.036, 12.007], [4.813, 5.884, 16.017], [6.17, 1.138, 15.57], [7.494, 3.552, 13.577], [6.993, 4.908, 19.41], [1.386, 5.958, 19.438], [4.835, 6.446, 18.872], [6.784, 3.484, 20.893], [1.514, 3.25, 16.872], [0.77, 7.069, 17.183], [-0.347, 8.844, 20.877], [8.696, 3.266, 15.223], [0.908, 9.419, 14.616], [5.205, 3.996, 19.007], [3.275, 4.031, 17.368], [7.946, 0.344, 15.107], [6.729, 10.21, 17.199], [9.573, 1.446, 15.366], [2.684, 6.603, 17.575], [3.34, 10.266, 19.154], [8.581, 3.615, 19.094], [1.909, 5.781, 13.43], [4.573, 10.724, 15.013], [2.622, 9.659, 13.637], [4.308, 8.108, 15.092], [2.655, 2.048, 15.589], [7.215, 5.302, 14.666], [9.276, 7.213, 16.696], [5.804, 6.723, 14.475], [8.527, 0.868, 19.132], [5.921, 2.586, 14.179], [5.994, 2.391, 17.014]]}, "run_times": ["melt and quench of 2 cells with the learned potential PET-MAD, 64 runs (180 atoms): 2,368 to 6,278 s each on 4 vCPUs (AMD EPYC, Intel Xeon).", "r²SCAN relaxation, 126 runs (180 atoms): 95 to 953 s each on 16 vCPUs (AMD EPYC, Intel Xeon).", "HSE06 single point, 4 runs (180 atoms): 495 to 912 s each on 16 vCPUs (AMD EPYC, Intel Xeon)."]}